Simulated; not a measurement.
{"formula": "LiAlSi", "space_group": "F-43m", "property": "surface energy and band edges", "of": {"face": "(1 0 0)", "terminations": ["Si, with LiAl at 1.48 Å beneath it as cut", "LiAl, with Si at 1.48 Å beneath it as cut"]}, "method": {"name": "r²SCAN on a slab, with HSE06 for the band edges that are marked so", "program": "dft", "known_error": "In our tests on ten faces, ionisation energies were on average 0.4 eV off in HSE06 and 0.8 in r²SCAN, and up to 1.1 and 1.7 too low (MgO), and seven faces' affinities 0.3 and 0.4 eV off on average, and up to 0.9 and 1.2; the surface energy is untested."}, "notes": ["The band edges are the crystal's own, and leave out the face's states in the gap, which either side may hold.", "The slab's two sides differ, so its energy and stress are their means, and any pair of numbers is in the order of the terminations.", "The slab is bare and stoichiometric. A learned potential (PET-OMat) chose its cut and starting positions, from which r²SCAN relaxed it, with its middle held. A reconstruction may have been missed."], "caution": "Some of these results are doubtful; see the notes after them.", "structure": {"cell": {"a": 5.918}, "sites": [["Li", "4a", 0, 0, 0], ["Al", "4b", 0.5, 0.5, 0.5], ["Si", "4c", 0.25, 0.25, 0.25]], "relaxed_in": "r²SCAN", "starting_structure": "a measured one from the Crystallography Open Database", "slab": {"atoms": 42, "thickness_A": 20.7, "surface_cell": {"a": 4.18, "b": 8.37, "gamma": 90.0}}}, "values": {"mean_surface_energy_J_per_m2": 1.36, "ionisation_energy_eV": [4.87, 3.35], "electron_affinity_eV": [4.56, 3.03], "ionisation_energy_hse06_eV": [5.02, 3.48], "electron_affinity_hse06_eV": [4.54, 3.0], "filled_surface_states_above_valence_top_eV": 0.16, "mean_tensile_surface_stress_averaged_over_directions_N_per_m": 1.1, "outer_atoms_move_out_from_slab_middle_A": [{"Si": {"least": -0.93, "greatest": 0.06}}, {"Li": {"least": 0.11, "greatest": 0.89}, "Al": {"least": -0.71, "greatest": -0.03}}]}, "ground_state": {"method": "r²SCAN", "program": "dft", "energy_above_hull_meV_per_atom": 0, "magnetic_order": "none"}, "notes_on_the_results": {"notes": ["Relaxing forms new Si–Si bonds of 2.36 Å, and doubles the face's cell.", "It moves Li atoms by up to 2.2 Å, so the values are of a face that has rearranged, and may no longer end as it was cut.", "The cut breaks 11.4 Al–Si (2.56 Å) and 11.4 Li–Si (2.56 Å) bonds per nm², besides 11.4 Li–Al (2.96 Å) contacts, for the two new faces together.", "Another cut of this face gives 1.43 J/m², as the mean of its two sides.", "Another cut of this face gives 1.49 J/m².", "The remaining notes are on the crystal's structure and ground state.", "In r²SCAN, a gap as narrow as this crystal's is often half the real one, or less."]}, "run_times": {"this_property": ["The learned potential PET-OMat, first guess at the structure, which DFT may not use (3 atoms): 11 s on 4 vCPUs (AMD EPYC).", "The learned potential PET-OMat, screening and relaxations of candidate slabs, 5 runs (at most 128 atoms): from 41 s to 96 s (both of those: 1 face) on 16 vCPUs, summing to 5.6 min.", "r²SCAN single point, 11 runs: from 6 s (3 atoms, 490 k-points) to 60 s (6 atoms, 2,002 k-points) on 4 vCPUs (AMD EPYC), summing to 3.7 min.", "r²SCAN single point, 30 runs: from 10 s (54 atoms, 6 k-points, cell with vacuum) to 2.3 min (72 atoms, 56 k-points, cell with vacuum) on 16 vCPUs (AMD EPYC), summing to 21 min.", "r²SCAN single point, 4 runs: from 9 s (3 atoms, 3,211 k-points) to 33 s (3 atoms, 3,744 k-points) on 4 vCPUs, summing to 1.7 min.", "r²SCAN relaxation in a fixed cell, 18 runs (cell with vacuum): from 10 s (21 atoms, 24 k-points, 5 steps) to 2.0 min (72 atoms, 25 k-points, 6 steps) on 16 vCPUs (AMD EPYC), summing to 12 min.", "r²SCAN single point with band energies, 5 runs (cell with vacuum): from 24 s (42 atoms, 25 k-points, bands at 28 k-points) to 65 s (42 atoms, 91 k-points, bands at 26 k-points) on 16 vCPUs (AMD EPYC), summing to 3.9 min.", "r²SCAN single point with band energies (3 atoms, 7×7×7 k-mesh, bands at 1 k-point): 3 s on 4 vCPUs (AMD EPYC).", "HSE06 single point with band energies (3 atoms, 7×7×7 k-mesh, bands at 2 k-points): 4 s on 16 vCPUs (AMD EPYC).", "HSE06 single point, 7 runs (cell with vacuum): from 21 s (21 atoms, 20 k-points) to 1.7 min (54 atoms, 9 k-points) on 16 vCPUs (AMD EPYC), summing to 6.2 min.", "Together these used 13 vCPU-hours.", "These runs were for 9 cuts of its faces together."]}}